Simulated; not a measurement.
{"formula": "Hf5Ga3", "space_group": "P6_3/mcm", "property": "a calculation that gave no result", "of": {"calculation": "magnetocrystalline anisotropy", "settings": {"functional": "r2SCAN", "self-consistent": false}}, "method": {"name": "magnetocrystalline anisotropy, for the crystal as relaxed in r²SCAN", "program": "dft"}, "caution": "The crystal's structure or ground state is in some doubt; see the notes after the results.", "structure": {"cell": {"a": 7.961, "c": 5.678}, "sites": [["Hf", "4d", "1/3", "2/3", 0], ["Hf", "6g", 0.2427, 0, 0.25], ["Ga", "6g", 0.6075, 0, 0.25]], "relaxed_in": "r²SCAN", "starting_structure": "a measured one from the Crystallography Open Database"}, "ground_state": {"method": "r²SCAN", "program": "dft", "energy_above_hull_meV_per_atom": 0, "magnetic_order": "ferromagnetic", "kind_of_order_is_decided_in_this_method": false}, "notes_on_the_results": {"notes": ["The anisotropy is not settled, since the spins' response to spin–orbit coupling could not be solved.", "The remaining notes are on the crystal's structure and ground state.", "Learned potentials relaxed some other structures of this formula and put them higher, and DFT didn't calculate them, so one may still be lower.", "The magnetic order is undecided, since the lowest states are too close to rank with confidence. DFT often gives a metal weak moments that the real one lacks, so this one's may not be real.", "The moments vanish in a run with spin–orbit coupling, so the magnetic order that is given may exist only without it."]}, "run_times": {"this_calculation": ["r²SCAN single point with force-theorem magnetic anisotropy, stopped by an error (16 atoms, 175 k-points, spin-polarised): 89 s on 16 vCPUs (AMD EPYC)."]}}